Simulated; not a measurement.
{"formula": "La6GeSb2Se3", "space_group": "C2/m", "property": "electric field gradients and quadrupole couplings", "method": {"name": "r²SCAN+rVV10", "program": "dft", "known_error": "In our tests on 74 crystals, 83 quadrupole couplings of various elements lay typically 10% from the measured ones, and within 25% four times in five, though small ones can be far off."}, "notes": ["The gradients are for atoms at rest. Vzz is the tensor's principal value of largest size. A coupling is the size of eQVzz/h, for the isotope's tabulated quadrupole moment Q (Stone, IAEA, INDC(NDS)-0833, 2021). A site's number counts its element's sites in the structure's order.", "Spin–orbit coupling is left out, which can move the gradients at and beside Sb. In our tests it moved some heavy elements' by next to nothing, and Bi's in Bi₂Se₃ by over half."], "caution": "Some of these results are doubtful; see the notes after them.", "values": {"sites": {"La1": {"Vzz_1e21_V_per_m2": 1.19, "asymmetry": 0.62, "isotope": "139La", "quadrupole_coupling_size_MHz": 5.91, "highest_NQR_line_MHz": 1.22}, "La2": {"Vzz_1e21_V_per_m2": 1.07, "asymmetry": 0.46, "isotope": "139La", "quadrupole_coupling_size_MHz": 5.34, "highest_NQR_line_MHz": 1.12}, "La3": {"Vzz_1e21_V_per_m2": 1.55, "asymmetry": 0.59, "isotope": "139La", "quadrupole_coupling_size_MHz": 7.74, "highest_NQR_line_MHz": 1.6}, "Ge": {"Vzz_1e21_V_per_m2": -0.98, "asymmetry": 0.95, "isotope": "73Ge", "quadrupole_coupling_size_MHz": 4.67, "highest_NQR_line_MHz": 0.718}, "Sb": {"Vzz_1e21_V_per_m2": 1.91, "asymmetry": 0.45, "Vzz_axis": "at 53° to its shortest bond (to La)", "isotope": "121Sb", "quadrupole_coupling_size_MHz": 25.1, "highest_NQR_line_MHz": 7.25}, "Se1": {"Vzz_1e21_V_per_m2": -2.88, "asymmetry": 0.44}, "Se2": {"Vzz_1e21_V_per_m2": -2.4, "asymmetry": 0.41}}}, "structure": {"cell": {"a": 19.284, "b": 4.448, "c": 8.854, "beta": 102.52}, "sites": [["La", "4i", 0.1622, 0, 0.0747], ["La", "4i", 0.1635, 0, 0.5885], ["La", "4i", 0.4979, 0, 0.2388], ["Ge", "2a", 0, 0, 0], ["Sb", "4i", 0.3329, 0, 0.6657], ["Se", "2c", 0, 0, 0.5], ["Se", "4i", 0.3318, 0, 0.1661]], "relaxed_in": "r²SCAN+rVV10", "starting_structure": "a calculated one from the Alexandria database"}, "ground_state": {"method": "r²SCAN+rVV10", "program": "dft", "energy_above_hull_meV_per_atom": 25, "magnetic_order": "none"}, "notes_on_the_results": {"notes": ["By Löwdin's projections, Sb's p orbital along the axis of Vzz holds 1.30 electrons, and the two across it 1.29 each on average. These counts move charge from anions to cations, so they compare only between sites with like neighbours, and to about 0.03 electron. In our tests an imbalance of under 0.2 electron followed the gradient poorly.", "At La1, La2, La3, Ge, Se1 and Se2, a coarser mesh of k-points may change the gradient by up to a quarter, or by 0.04 × 10²¹ V/m² where it is small.", "Where the asymmetry is near 1, Vzz's sign and axis say little."]}, "run_times": {"this_property": ["r²SCAN+rVV10 single point with electric field gradients, 2 runs (12 atoms): 34 s (270 k-points) and 37 s (588 k-points) on 16 vCPUs (AMD EPYC).", "r²SCAN+rVV10 single point (12 atoms, 270 k-points): 35 s on 16 vCPUs (AMD EPYC).", "Together these used 28 vCPU-minutes."]}}